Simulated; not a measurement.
{"material": "amorphous SiO₂/largely crystalline HfO₂ with an oxide layer of 75% Pa and 25% Ga", "family": "dipole layers between amorphous silica and largely crystalline hafnia", "design": {"dopant": "Pa", "codopant": "Ga", "share": 25}, "added_cations_1e14_per_cm2": {"Ga": 1.81, "Pa": 5.44}, "method": "Learned potentials made this structure. NEP89 quenched the two films, and PET-MAD relaxed them, and then, with every mass set to 25 u, melted the middle of the stack at 5000 K, held it at 3200 K for 4.5 ps, cooled it to 1400 K in 9 ps and then to 100 K, and relaxed it. r²SCAN at 500 eV (PAW, Γ point, dipole correction) then relaxed it for up to 12 steps, towards 0.12 eV/Å. Atoms tagged 0 stayed where the potentials put them, and those tagged 2 moved as one body. The undoped stacks' and crystalline oxides' values were calculated beforehand in the DFT code, with the same PAW files. A threshold shift is the vacuum step of a blank, which is the same stack with a layer of HfO₂, less this stack's.", "check_against_measurements": "This method missed its check: for six elements, differences between mean shifts were 0.32 V off, where 0.25 was allowed and predicting no change gives 0.44. That supports a large change's direction, and not its size. The other quantities are unchecked. No measured shift was compared for Ga. No measured shift was compared for Pa.", "limits": "There is no silicon channel, gate metal or fixed charge, and the layer was put at the interface by hand. The potentials have no explicit long-range electrostatics. PET-MAD's energies favour large dipoles more than r²SCAN's do, so it probably exaggerates differences between layers. The slab's free faces can set its gap. The melt's height is fixed by an assumed volume for each oxide, which the added thickness mostly repeats.", "note": "This is one small glass. Its step scatters from glass to glass by 0.6 to 1.2 V, depending on the layer, so only the mean of many is a prediction. A state's shares are as the DFT code divides it among the atoms, and another division would give other shares.", "zero_of_the_shifts": "The blank only adds HfO₂ to HfO₂, which should shift nothing, yet its vacuum step lies 0.26 ± 0.05 V from that of the stack with no layer, for an unknown cause. So the zero of these shifts is unsure by about that much, and those from the blank were mostly more negative than the measured ones. This layer's mean shift is negative from the blank and positive from the stack with no layer, so the calculation doesn't show which way it moves a threshold.", "threshold_shift_of_all_cells_V": {"mean": -0.136, "standard_error": 0.065, "cells": 128, "mean_from_the_stack_with_no_layer": 0.129}, "r2SCAN": {"vacuum_step_hafnia_less_silica_eV": -1.415, "slab_gap_eV": 2.743, "highest_filled_state_shares": {"O": 0.95, "Si": 0.0, "Hf": 0.04, "Pa": 0.01, "Ga": 0.0}, "lowest_empty_state_shares": {"O": 0.1, "Si": 0.0, "Hf": 0.01, "Pa": 0.9, "Ga": 0.0}, "threshold_shift_V": -0.156, "largest_force_left_eV_per_angstrom": 0.056, "dopants": {"Ga": {"effective_coordination_number": 4.36, "oxygen_bond_angstrom": 1.881, "share_of_its_oxygens_on_Si": 0.11, "share_of_its_oxygens_on_Hf": 0.56}, "Pa": {"effective_coordination_number": 5.51, "oxygen_bond_angstrom": 2.201, "share_of_its_oxygens_on_Si": 0.07, "share_of_its_oxygens_on_Hf": 0.73}}, "Si_O_Si_bridges": 44, "oxygens_on_one_Si": 8, "O_O_bonds": 0}, "structure_from_the_learned_potentials": {"cell_angstrom": [10.5, 10.5, 29.0], "elements": "O Si Si O O Si Si O O Si O O O O O O Si Si O O O O O Si O O O O O Si O O Si Si Si O O O O O Si O Si O O Si O Si O O O O O O Si Si Si O Si O Si O O O O O Si Si Si O O O O O O O Hf O O Hf Hf O Hf O Hf O O Hf O O O Hf O O Hf O Hf O O Hf O O O O Hf O O O Hf Hf O O O Hf O Hf O Hf O O O Hf O Hf O Hf O O O Hf O O Hf O O Hf O Hf O O O Hf O O O O O O O Pa Ga O Pa O Pa O O O O O Pa O O Pa O Ga O O Pa O", "tags": "01110110100100100000110011110000010110001101001101000110001101001101100012212112121121211212222111121122221221122221211121122112121112212211212211111111111111111111111111", "positions_angstrom": [[3.617, 1.126, 7.215], [8.779, 1.94, 13.009], [6.759, 1.566, 10.811], [8.004, 0.937, 9.985], [2.63, 7.328, 5.389], [7.026, 5.866, 11.511], [0.484, 10.283, 12.706], [6.095, 4.151, 5.626], [4.704, 8.582, 10.935], [1.507, 3.139, 6.011], [9.418, 0.23, 5.842], [1.882, 8.21, 9.815], [2.141, 4.634, 5.772], [0.182, 6.115, 5.834], [6.156, 2.824, 9.978], [10.441, 2.784, 5.679], [6.279, 2.517, 5.816], [1.749, 6.162, 6.165], [7.219, 9.412, 6.694], [8.988, 1.961, 7.765], [0.126, 9.225, 11.568], [8.356, 2.546, 17.131], [2.459, 2.173, 5.115], [8.832, 9.543, 6.795], [9.584, 0.529, 12.982], [9.595, 0.076, 16.43], [8.15, 5.35, 10.486], [3.922, 9.961, 12.965], [9.32, 8.074, 6.399], [2.61, 7.685, 8.484], [4.846, 8.746, 6.156], [6.202, 2.205, 7.415], [6.778, 5.261, 6.616], [5.214, 9.751, 11.978], [9.443, 6.507, 6.77], [0.12, 1.293, 9.845], [1.619, 3.078, 11.418], [1.699, 2.822, 7.606], [9.465, 6.393, 8.402], [7.808, 2.2, 5.364], [0.325, 4.02, 11.728], [5.811, 6.304, 10.534], [3.26, 8.761, 5.932], [10.497, 4.508, 10.199], [5.09, 1.649, 5.099], [9.194, 1.832, 6.141], [2.748, 1.546, 9.654], [0.96, 7.916, 11.131], [9.324, 9.931, 8.294], [6.422, 9.396, 12.974], [3.969, 6.852, 8.798], [2.619, 8.9, 7.41], [6.53, 4.688, 8.116], [8.455, 2.201, 14.58], [1.492, 1.639, 10.664], [3.077, 2.262, 8.242], [6.088, 8.315, 7.062], [6.265, 6.781, 6.571], [9.576, 5.802, 9.9], [7.102, 10.052, 15.758], [3.602, 1.123, 5.584], [1.64, 0.703, 11.996], [8.343, 5.433, 6.272], [1.749, 6.509, 7.772], [5.544, 0.532, 11.047], [10.253, 6.95, 10.768], [5.746, 3.326, 8.493], [9.272, 0.915, 8.995], [5.122, 7.52, 9.784], [5.972, 8.356, 8.694], [3.092, 10.142, 5.082], [4.138, 3.494, 8.342], [2.5, 2.486, 16.486], [0.102, 7.907, 21.895], [0.151, 9.658, 23.85], [3.835, 0.801, 18.515], [1.517, 9.656, 22.375], [3.568, 8.325, 15.656], [9.803, 8.09, 17.509], [6.766, 2.649, 22.393], [7.986, 9.623, 17.65], [5.355, 0.904, 21.905], [2.603, 2.521, 18.612], [4.38, 6.814, 13.431], [9.358, 4.4, 23.485], [1.911, 7.505, 12.357], [8.21, 9.654, 23.915], [10.284, 5.947, 17.228], [1.183, 6.782, 15.756], [7.877, 4.399, 22.106], [6.602, 2.758, 20.302], [6.766, 6.15, 22.393], [2.953, 9.654, 23.909], [8.212, 6.154, 23.915], [1.517, 2.655, 22.372], [9.155, 2.464, 19.935], [5.716, 7.821, 19.672], [10.475, 4.234, 18.268], [1.455, 2.404, 20.279], [6.769, 9.651, 22.388], [6.223, 9.713, 20.287], [6.981, 8.034, 18.154], [5.396, 2.65, 23.865], [5.35, 4.399, 21.907], [1.516, 6.156, 22.374], [2.632, 7.906, 22.091], [0.75, 1.538, 18.075], [7.88, 7.901, 22.101], [9.356, 7.902, 23.485], [5.054, 4.48, 19.789], [9.233, 8.259, 14.699], [5.352, 7.895, 21.906], [8.21, 2.649, 23.918], [9.358, 0.903, 23.484], [5.397, 6.148, 23.866], [3.105, 8.333, 13.712], [0.1, 4.405, 21.893], [5.509, 1.115, 19.748], [4.228, 6.365, 19.609], [1.219, 9.621, 14.035], [0.153, 2.655, 23.85], [0.202, 9.008, 15.841], [4.138, 2.696, 19.991], [4.099, 4.403, 23.487], [5.395, 9.652, 23.856], [7.422, 8.038, 14.067], [9.484, 6.315, 19.67], [2.634, 0.904, 22.089], [6.746, 6.398, 15.051], [4.099, 7.902, 23.487], [4.788, 5.872, 16.56], [8.377, 5.567, 17.285], [0.004, 0.958, 19.831], [2.63, 4.408, 22.091], [0.152, 6.154, 23.851], [10.386, 8.163, 19.58], [0.105, 0.909, 21.893], [4.1, 0.902, 23.485], [1.127, 9.654, 20.234], [0.021, 4.488, 15.703], [7.883, 0.902, 22.098], [3.648, 9.916, 16.979], [2.954, 2.655, 23.902], [2.953, 6.157, 23.906], [0.619, 5.135, 12.824], [7.328, 1.896, 12.291], [9.177, 9.85, 19.343], [6.37, 4.369, 18.327], [9.62, 3.081, 12.271], [3.201, 6.546, 17.602], [1.209, 5.28, 14.512], [6.655, 6.054, 20.316], [2.968, 2.102, 14.487], [4.722, 2.731, 13.772], [8.604, 4.333, 19.422], [1.746, 9.801, 16.888], [1.347, 6.963, 18.599], [4.237, 8.47, 18.289], [6.66, 0.701, 18.053], [7.649, 7.033, 12.416], [10.236, 2.341, 16.303], [4.527, 0.8, 15.714], [0.893, 1.982, 14.496], [6.661, 1.61, 15.882], [3.218, 4.454, 18.362], [6.663, 5.318, 16.724], [6.191, 3.71, 15.719], [2.89, 4.478, 14.503], [5.096, 5.03, 14.156], [6.391, 4.748, 12.497]]}, "structure_after_r2SCAN": {"cell_angstrom": [10.5, 10.5, 29.0], "elements": "O Si Si O O Si Si O O Si O O O O O O Si Si O O O O O Si O O O O O Si O O Si Si Si O O O O O Si O Si O O Si O Si O O O O O O Si Si Si O Si O Si O O O O O Si Si Si O O O O O O O Hf O O Hf Hf O Hf O Hf O O Hf O O O Hf O O Hf O Hf O O Hf O O O O Hf O O O Hf Hf O O O Hf O Hf O Hf O O O Hf O Hf O Hf O O O Hf O O Hf O O Hf O Hf O O O Hf O O O O O O O Pa Ga O Pa O Pa O O O O O Pa O O Pa O Ga O O Pa O", "tags": "01110110100100100000110011110000010110001101001101000110001101001101100012212112121121211212222111121122221221122221211121122112121112212211212211111111111111111111111111", "positions_angstrom": [[3.617, 1.126, 7.215], [8.691, 1.92, 12.908], [6.719, 1.545, 10.747], [8.007, 0.95, 9.98], [2.63, 7.328, 5.389], [7.032, 5.857, 11.468], [0.403, 10.293, 12.623], [6.095, 4.151, 5.626], [4.612, 8.559, 10.876], [1.507, 3.139, 6.011], [9.418, 0.23, 5.842], [1.867, 8.174, 9.822], [2.141, 4.634, 5.772], [0.182, 6.115, 5.834], [6.159, 2.853, 9.979], [10.441, 2.784, 5.679], [6.279, 2.517, 5.816], [1.749, 6.162, 6.165], [7.219, 9.412, 6.694], [8.988, 1.961, 7.765], [0.095, 9.233, 11.478], [8.124, 2.582, 16.941], [2.459, 2.173, 5.115], [8.832, 9.543, 6.795], [9.488, 0.509, 12.881], [9.442, 0.16, 16.296], [8.155, 5.281, 10.476], [3.872, 10.032, 12.826], [9.32, 8.074, 6.399], [2.61, 7.685, 8.484], [4.846, 8.746, 6.156], [6.202, 2.205, 7.415], [6.778, 5.261, 6.616], [5.15, 9.769, 11.838], [9.443, 6.507, 6.77], [0.118, 1.3, 9.818], [1.56, 3.08, 11.448], [1.699, 2.822, 7.606], [9.465, 6.393, 8.402], [7.808, 2.2, 5.364], [0.218, 3.99, 11.643], [5.833, 6.302, 10.483], [3.26, 8.761, 5.932], [10.502, 4.479, 10.1], [5.09, 1.649, 5.099], [9.194, 1.832, 6.141], [2.752, 1.578, 9.673], [0.904, 7.889, 11.102], [9.324, 9.931, 8.294], [6.375, 9.418, 12.802], [3.969, 6.852, 8.798], [2.619, 8.9, 7.41], [6.53, 4.688, 8.116], [8.382, 2.243, 14.468], [1.471, 1.654, 10.643], [3.077, 2.262, 8.242], [6.088, 8.315, 7.062], [6.265, 6.781, 6.571], [9.56, 5.772, 9.87], [6.944, 10.171, 15.537], [3.602, 1.123, 5.584], [1.586, 0.719, 11.973], [8.343, 5.433, 6.272], [1.749, 6.509, 7.772], [5.496, 0.502, 10.852], [10.201, 6.922, 10.756], [5.746, 3.326, 8.493], [9.267, 0.913, 8.984], [5.117, 7.509, 9.758], [5.972, 8.356, 8.694], [3.092, 10.142, 5.082], [4.138, 3.494, 8.342], [2.201, 2.661, 16.29], [-0.113, 8.018, 21.658], [-0.065, 9.769, 23.613], [3.613, 0.93, 18.322], [1.301, 9.767, 22.138], [3.491, 8.44, 15.501], [9.607, 8.163, 17.338], [6.55, 2.76, 22.156], [7.801, 9.74, 17.449], [5.139, 1.015, 21.668], [2.386, 2.652, 18.415], [4.354, 6.92, 13.282], [9.142, 4.511, 23.248], [1.785, 7.464, 12.382], [7.994, 9.765, 23.678], [10.083, 6.023, 17.109], [1.108, 6.845, 15.686], [7.661, 4.51, 21.87], [6.405, 2.877, 20.052], [6.55, 6.261, 22.156], [2.737, 9.765, 23.672], [7.996, 6.264, 23.678], [1.301, 2.766, 22.135], [8.951, 2.572, 19.752], [5.548, 7.942, 19.444], [10.206, 4.242, 18.052], [1.24, 2.508, 20.056], [6.553, 9.762, 22.152], [6.044, 9.833, 20.043], [6.798, 8.139, 17.906], [5.18, 2.76, 23.629], [5.134, 4.51, 21.67], [1.3, 6.267, 22.138], [2.416, 8.017, 21.854], [0.569, 1.594, 17.867], [7.665, 8.012, 21.865], [9.14, 8.013, 23.248], [4.813, 4.604, 19.568], [9.128, 8.296, 14.577], [5.136, 8.006, 21.669], [7.995, 2.76, 23.682], [9.142, 1.014, 23.247], [5.181, 6.259, 23.629], [3.052, 8.421, 13.584], [-0.115, 4.516, 21.656], [5.297, 1.232, 19.521], [4.055, 6.5, 19.359], [1.139, 9.667, 13.958], [-0.063, 2.766, 23.614], [0.048, 9.128, 15.731], [3.932, 2.814, 19.774], [3.883, 4.514, 23.25], [5.18, 9.763, 23.619], [7.326, 8.072, 13.941], [9.323, 6.363, 19.427], [2.418, 1.015, 21.852], [6.598, 6.467, 14.916], [3.883, 8.013, 23.25], [4.565, 5.949, 16.346], [8.175, 5.615, 17.143], [-0.216, 1.05, 19.616], [2.414, 4.519, 21.854], [-0.064, 6.264, 23.614], [10.193, 8.245, 19.391], [-0.111, 1.02, 21.656], [3.885, 1.013, 23.249], [0.919, 9.758, 20.007], [-0.195, 4.635, 15.527], [7.667, 1.013, 21.862], [3.51, 10.037, 16.813], [2.738, 2.766, 23.665], [2.738, 6.268, 23.669], [0.391, 5.124, 12.731], [7.204, 1.825, 12.269], [8.964, 9.949, 19.146], [6.15, 4.465, 18.123], [9.493, 3.023, 12.074], [2.998, 6.697, 17.402], [1.03, 5.434, 14.371], [6.482, 6.144, 20.076], [2.723, 2.252, 14.3], [4.488, 2.879, 13.595], [8.314, 4.409, 19.242], [1.626, 9.752, 16.82], [1.166, 7.031, 18.452], [4.086, 8.603, 18.106], [6.394, 0.787, 17.784], [7.658, 7.05, 12.331], [10.055, 2.513, 16.192], [4.297, 0.989, 15.535], [0.676, 2.062, 14.349], [6.474, 1.707, 15.655], [3.001, 4.594, 18.179], [6.463, 5.444, 16.548], [6.026, 3.802, 15.522], [2.704, 4.59, 14.338], [4.923, 5.094, 13.992], [6.355, 4.788, 12.483]]}, "run_times": ["melt and quench of 2 cells with the learned potential PET-MAD, 64 runs (170 atoms): 2,707 to 6,638 s each on 4 vCPUs (AMD EPYC, Intel Xeon).", "r²SCAN relaxation, 128 runs (170 atoms): 291 to 1,567 s each on 16 vCPUs (AMD EPYC, Intel Xeon).", "HSE06 single point, 4 runs (170 atoms): 476 to 1,054 s each on 16 vCPUs (AMD EPYC, Intel Xeon)."]}